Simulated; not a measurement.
{"formula": "Na3Mn(CO3)(PO4)", "space_group": "P2_1/m", "property": "altermagnetism and spin splitting", "method": {"name": "r²SCAN+U (U = 1.7 eV on Mn)", "program": "dft", "known_error": "Its classing of a given order agreed with a second analysis for all 137 antiferromagnets in our tests, so it is as sure as the calculated order and structure."}, "notes": ["These values belong to the calculated collinear order, which may well not be the real one, and another order would have others.", "In the calculated order, spins are opposed in half of the Mn–Mn pairs at 4.75 Å and in half at 5.05 Å. The real crystal's pattern can be another.", "The remaining notes are on the crystal's structure and ground state.", "In our tests on oxides of divalent Mn or Ni, the gap in r²SCAN with a U was mostly too narrow, by up to 1.8 eV.", "r²SCAN+U can choose the wrong magnetic order, or give one to a crystal that really has none."], "values": {"is_altermagnet": false, "largest_spin_moment_within_a_sphere_μB": 4.2}, "structure": {"cell": {"a": 5.116, "b": 6.726, "c": 8.972, "beta": 90.33}, "sites": [["Na", "2e", 0.2394, 0.25, 0.4174], ["Na", "4f", 0.247, 0.5005, 0.7579], ["Mn", "2e", 0.7771, 0.25, 0.8626], ["C", "2e", 0.7371, 0.25, 0.5611], ["P", "2e", 0.3004, 0.25, 0.0897], ["O", "2e", 0.1779, 0.25, 0.9326], ["O", "2e", 0.5301, 0.25, 0.6427], ["O", "2e", 0.6019, 0.25, 0.0728], ["O", "2e", 0.7176, 0.25, 0.4183], ["O", "2e", 0.9639, 0.25, 0.6246], ["O", "4f", 0.2186, 0.0661, 0.1813]], "relaxed_in": "r²SCAN+U (U = 1.7 eV on Mn)", "starting_structure": "a measured one from the Crystallography Open Database"}, "ground_state": {"method": "r²SCAN+U", "program": "dft", "energy_above_hull_meV_per_atom": 0, "magnetic_order": "antiferromagnetic"}, "notes_on_the_results": {"notes": ["It isn't an altermagnet, since a translation takes one spin's atoms to the other's, which makes the two spins' bands the same at every k-point. None of the orders that were searched is one."]}}